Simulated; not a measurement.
{"formula": "La5PdZn4", "space_group": "P4/mmm", "property": "electric field gradients and quadrupole couplings", "method": {"name": "r²SCAN", "program": "our DFT code", "known_error": "In our tests on 74 crystals, 83 quadrupole couplings of various elements lay typically 10% from the measured ones, and within 25% four times in five, though small ones can be far off."}, "notes": ["The gradients are for atoms at rest. Vzz is the tensor's principal value of largest size. A coupling is the size of eQVzz/h, for the isotope's tabulated quadrupole moment Q (Stone, IAEA, INDC(NDS)-0833, 2021). A site's number counts its element's sites in the structure's order.", "The gradient at Pd is what is left of large parts that cancel. In our repeats of gradients over 0.3 × 10²¹ V/m² that passed our other checks, our DFT code's and VASP's sizes differed by over a quarter at 3 of 36 sites of Pd and 12 of 55 of Pt."], "caution": "Some of these results are doubtful; see the notes after them.", "structure": {"cell": {"a": 3.754, "c": 18.523}, "sites": [["La", "1a", 0, 0, 0], ["La", "2g", 0, 0, 0.2015], ["La", "2g", 0, 0, 0.4054], ["Pd", "1d", 0.5, 0.5, 0.5], ["Zn", "2h", 0.5, 0.5, 0.1013], ["Zn", "2h", 0.5, 0.5, 0.3011]], "relaxed_in": "r²SCAN", "starting_structure": "a calculated one from the Alexandria database"}, "values": {"sites": {"La1": {"Vzz_1e21_V_per_m2": 1.06, "asymmetry": 0.0, "Vzz_axis": "along c", "isotope": "139La", "quadrupole_coupling_size_MHz": 5.29, "highest_NQR_line_MHz": 1.13}, "La2": {"Vzz_1e21_V_per_m2": 1.51, "asymmetry": 0.0, "Vzz_axis": "along c", "isotope": "139La", "quadrupole_coupling_size_MHz": 7.51, "highest_NQR_line_MHz": 1.61}, "La3": {"Vzz_1e21_V_per_m2": 1.92, "asymmetry": 0.0, "Vzz_axis": "along c (towards a neighbouring La)", "isotope": "139La", "quadrupole_coupling_size_MHz": 9.58, "highest_NQR_line_MHz": 2.05}, "Pd": {"Vzz_1e21_V_per_m2": -2.06, "asymmetry": 0.0, "isotope": "105Pd", "quadrupole_coupling_size_MHz": 32.9, "highest_NQR_line_MHz": 9.88}, "Zn1": {"Vzz_1e21_V_per_m2": 0.11, "asymmetry": 0.0, "isotope": "67Zn", "quadrupole_coupling_size_MHz": 0.31, "highest_NQR_line_MHz": 0.093}, "Zn2": {"Vzz_1e21_V_per_m2": 0.62, "asymmetry": 0.0, "isotope": "67Zn", "quadrupole_coupling_size_MHz": 1.83, "highest_NQR_line_MHz": 0.55}}}, "ground_state": {"method": "r²SCAN", "program": "our DFT code", "energy_above_hull_meV_per_atom": 15, "magnetic_order": "none"}, "notes_on_the_results": {"notes": ["At La1, a coarser mesh of k-points changes the gradient by 15%.", "At La3, a coarser mesh of k-points changes the gradient by 5%.", "At Pd, Zn1 and Zn2, a coarser mesh of k-points may change the gradient by up to a quarter, or by 0.04 × 10²¹ V/m² where it is small."]}, "run_times": {"this_property": ["Our DFT code, r²SCAN single point with electric field gradients, 2 runs (10 atoms): 14 s (864 k-points) and 17 s (1,452 k-points) on 16 vCPUs (AMD EPYC)."]}}